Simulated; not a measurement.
{"formula": "Ca2Pt4AuGa3", "space_group": "P-4m2", "property": "optical response and colour of a metal", "method": {"name": "r²SCAN", "program": "dft", "known_error": "In our tests on 21 metals, its reflectance near 633 nm missed the measured one by 4 percentage points in the median, but by 19 to 28 in copper, TiN and AuAl₂, and in an earlier test by 38 in VN."}, "notes": ["The spectrum is that of independent particles, without local fields or spin–orbit coupling. The free electrons' damping isn't calculated, but taken as 0.1 eV. The transitions between bands are smeared by 0.1 eV, and their lifetimes, which would smooth peaks and dips, are left out.", "A reflectance is a flat surface's at normal incidence, and the colour is that of its mirror reflection in daylight. They and ε are means over polarisations. The film is free-standing and has that mean ε, and the sunlight is AM1.5G. The sphere is far smaller than the wavelength, and a value for a range is a mean over photon energy.", "The lowest plasmon is taken as the first energy at which ε₁ rises through zero with an ε₂ under 2, or under 5 if that zero is sharp. The strongest peak of energy loss can lie far higher. Over 8 eV ε₁ often grazes zero, so the plasmon can be many eV wide, and another zero could have counted. Its energy hasn't been tested against measurement."], "structure": {"cell": {"a": 4.101, "c": 11.251}, "sites": [["Ca", "2g", 0, 0.5, 0.2554], ["Pt", "1a", 0, 0, 0], ["Pt", "1b", 0.5, 0.5, 0], ["Pt", "2g", 0, 0.5, 0.6557], ["Au", "1c", 0.5, 0.5, 0.5], ["Ga", "1d", 0, 0, 0.5], ["Ga", "2g", 0, 0.5, 0.8706]], "relaxed_in": "r²SCAN", "starting_structure": "a calculated one from the Alexandria database"}, "values": {"unscreened_plasma_energy_of_free_electrons_eV": 4.42, "least_unscreened_plasma_energy_over_polarisations_eV": 4.22, "polarisation_of_plasmon_and_onset": "along c", "lowest_plasmon_eV": 12.85, "interband_onset_eV": null, "reflectance_percent": {"450 nm": 51, "550 nm": 59, "633 nm": 61, "650 nm": 62}, "permittivity_at_633_nm": {"ε1": -6.9, "ε2": 16}, "interband_ε2": {"0.5 eV": 66, "0.75 eV": 50, "1 eV": 37, "1.25 eV": 30, "1.5 eV": 23, "2 eV": 16, "3 eV": 9.5, "5 eV": 5.6}, "plasmonic_quality_−ε1/ε2_at_633_nm": 0.43, "colour_CIELAB": {"L*": 81, "a*": -1, "b*": 6, "C*": 7}, "sunlight_absorbed_by_an_opaque_piece_percent": 37, "daylight_through_a_10_nm_film_percent": 29, "width_of_hyperbolic_range_eV": 0.0, "absorption_of_a_small_sphere_in_water_um2_per_um3": {"400 to 700 nm": 22, "700 to 1350 nm": 5.0}, "mean_interband_ε2_from_800_to_2500_nm": 39}, "ground_state": {"method": "r²SCAN", "program": "dft", "energy_above_hull_meV_per_atom": 63, "magnetic_order": "none"}, "notes_on_the_results": {"notes": ["The free electrons' plasma energy is 4.42 eV (4.2 across c and 4.8 along c). The plasmon is given for light polarised along c, where the crystal conducts best. That polarisation's ε₁ first rises through zero at 4.18 eV, but with an ε₂ of 6.0 that is too damped to count as a plasmon. The lowest zero that is sharp, or has little loss, is the plasmon at 12.85 eV.", "For light polarised along c, the ε₂ of the transitions between bands is already over 1 at 0.3 eV, the lowest energy that is looked at, so no onset is given. A clear window, in which it stays under 1 just above the plasmon, is looked for only where the plasmon lies under 5 eV.", "At 633 nm, depending on the polarisation, it reflects 59% across c and 64% along c, a contrast of 5 points.", "The absorption of a small sphere of it in water has no strong, clear peak between 0.5 and 5 eV, but rises to 71 μm² per μm³ by 5 eV. The sphere's plasmon needs ε₁ near −3.5 and a small ε₂.", "From 6.42 eV to 7.20 eV, ε₁ is negative for one polarisation and positive for another, and that is the widest of several such stretches. But to count as hyperbolic it has to be larger in size than ε₂ in both, and no such range is 0.05 eV wide. Within that stretch it comes nearest at 6.68 eV, where ε is 0.31 + 4.2i across c and −0.79 + 3.7i along c."]}, "run_times": {"this_property": ["r²SCAN single point with independent-particle optics (10 atoms, 324 k-points, 162-point k-mesh for the optics, 165 bands, k·p interpolation between the k-points): 2.8 min on 4 vCPUs (Intel Xeon)."]}}